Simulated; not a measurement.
{"formula": "Sr2SeO5", "space_group": "I4mm", "property": "large polarons", "method": {"name": "r²SCAN, by Fröhlich's model and Feynman's solution of it, from the band masses, the Born charges and the vibrations at Γ", "program": "dft", "known_error": "In our tests on six simple semiconductors and halides, the electrons' coupling lay within 20% of the value that follows from measurements in five (listed by Devreese, arXiv:cond-mat/0004497) and was half of it in CuCl (whose measured phonon we took from memory), and holes, edges of d or f bands and compounds of Pb, Bi or Po weren't tested."}, "notes": ["Spin–orbit coupling is left out. Where an edge is made of the levels of Se, other than s levels, it can change that carrier's mass severalfold, and the other values change with the mass.", "Masses are in electron masses, at the polar phonons' energy from each band edge, and α is the Fröhlich coupling. The model leaves out short-range forces, which can trap a carrier whatever its α.", "The remaining notes are on the crystal's structure and ground state.", "The gap in r²SCAN is typically 20 to 30% too narrow, by our tests."], "caution": "Some of these results are doubtful; see the notes after them.", "structure": {"cell": {"a": 5.742, "c": 7.209}, "sites": [["Sr", "4b", 0, 0.5, 0], ["Se", "2a", 0, 0, 0.2314], ["O", "2a", 0, 0, 0.0017], ["O", "8c", 0.2128, 0.2128, 0.2826]], "relaxed_in": "r²SCAN", "starting_structure": "a calculated one from the Alexandria database"}, "values": {"electron_frohlich_coupling": 4.0, "electron_polaron_binding_meV": 156, "electron_polaron_mass_m_e": 1.6, "hole_frohlich_coupling": 8.14, "hole_polaron_binding_meV": null, "hole_polaron_mass_m_e": null, "mean_longitudinal_polar_phonon_meV": 37}, "ground_state": {"method": "r²SCAN", "program": "dft", "energy_above_hull_meV_per_atom": 89, "magnetic_order": "none"}, "notes_on_the_results": {"notes": ["ε∞ is 3.11 and ε₀ is 14.3, and 1/ε∞ − 1/ε₀, as a mean over directions, is 0.250. The longitudinal polar modes that screen most lie between 11 and 88 meV. One mean stands for them only roughly.", "Electrons, at Γ: the conductivity mass is 0.61, and α uses ⟨√m⟩² = 0.61. Summed over the polar modes, α is 4.00, and with a mean phonon of 37 meV the length √(ħ/2mω) is 13.0 Å. The polaron is bound by 156 meV, and its mass is 1.6.", "Holes, at Γ: the conductivity mass is 2.3, and α uses ⟨√m⟩² = 2.6. Summed over the polar modes, α is 8.14, and with a mean phonon of 37 meV the length √(ħ/2mω) is 6.3 Å. The polaron is bound by 369 meV, and its mass is 190. With the band's anisotropy, the coupling is taken to add to the polaron's mass as α = 9.47 would in a round band. By direction and band, the masses run from about 1.6 to 8.2 or more, so one mass stands for them only roughly. The polaron's binding and mass count as no value, since so strongly coupled a carrier may well trap itself and hop, which a large polaron's model doesn't describe.", "In this method a strain lowers the structure's energy, so it is mechanically unstable, and these values are for it undistorted."]}, "run_times": {"this_property": ["r²SCAN DFPT Γ-point phonons, permittivity and Born charges with their ground state (8 atoms, 5×5×5 k-mesh, further k-points of its own for the field's response): 21 s on 16 vCPUs (Intel Xeon).", "r²SCAN single point with band energies, 4 runs (8 atoms, 72 k-points): from 7 s (bands at 4 k-points) to 10 s (bands at 49 k-points) on 4 vCPUs (Intel Xeon), summing to 31 s.", "Together these used 7.7 vCPU-minutes."]}}